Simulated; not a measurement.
{"formula": "Zn4Ga7Al", "space_group": "P-3m1", "property": "Bader charges", "method": {"name": "r²SCAN, with Bader's analysis of the density", "program": "our DFT code", "known_error": "In our tests on over 100 crystals, our DFT code's and VASP's mean charges of an element differed by 0.01 e in the median, and by about 0.3 e at most, in perchlorates, where our DFT code's match a calculation with all the electrons."}, "notes": ["Sites are numbered by element in the order of the structure's list, and are given only where an element's atoms differ by 0.05 e or more.", "A Bader charge is not an oxidation state: in a salt it's usually smaller, and in an alloy it also counts how the atoms share the space.", "Our own script averages the atoms' charges, and gives any maximum of the density on a bond between two like atoms of a non-metal or metalloid to those atoms.", "Electrons between the atoms, as in an electride, count as an atom's unless the density has a maximum there."], "structure": {"cell": {"a": 3.136, "c": 23.619}, "sites": [["Zn", "2d", "1/3", "2/3", 0.0827], ["Zn", "2d", "1/3", "2/3", 0.3326], ["Ga", "1a", 0, 0, 0], ["Ga", "2c", 0, 0, 0.2505], ["Ga", "2d", "1/3", "2/3", 0.5852], ["Ga", "2d", "1/3", "2/3", 0.835], ["Al", "1b", 0, 0, 0.5]], "relaxed_in": "r²SCAN", "starting_structure": "a calculated one from the Alexandria database"}, "values": {"mean_charges_e": {"Zn": 0.06, "Ga": -0.16, "Al": 0.88}, "charges_of_unlike_sites_e": {"Ga1": -0.04, "Ga2": -0.03, "Ga3": -0.49, "Ga4": -0.03}, "mean_basin_volumes_Å3": {"Zn": 15.5, "Ga": 18.1, "Al": 12.8}}, "ground_state": {"method": "r²SCAN", "program": "our DFT code", "energy_above_hull_meV_per_atom": 94, "magnetic_order": "none"}, "run_times": {"this_property": ["Our DFT code, r²SCAN single point with Bader charges (12 atoms, 576 k-points): 50 s on 4 vCPUs (AMD EPYC)."]}}